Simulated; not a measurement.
{"film": "amorphous In–Ga–Zn oxide (In:Ga:Zn = 1:1:2)", "defect": "one or two trapped holes", "series": "Trapped holes in amorphous In–Ga–Zn oxide (In:Ga:Zn = 1:1:2), from site to site", "method": "Plane-wave PAW DFT in our DFT code, at the one k-point (¼, ¼, ¼) and at the film's own fixed lattice. r²SCAN found the structures, with the middle of a smooth cutoff at 330 eV in the searches and then at 540 eV. HSE06, DD-PBE0 and HISS are single points at those structures, at 510 eV. DD-PBE0 has 1/ε∞ = 0.28 of exact exchange, by the film's calculated ε∞, and HISS is a double range-separated hybrid. An even number of electrons was relaxed without spin, and then tested for a lower magnetic state in r²SCAN, but not in the hybrids. \"HSE06, relaxed\" is no single point, but has each structure converged again in HSE06. At each charge DFT relaxed starting structures about the site. Where a first round of those gave a form of the wanted sort, with an even number of electrons, a learned potential proposed more. The lowest form of that sort was taken, which needn't be the lowest in the cell. Where hops were searched, it then settled, step by step, into any lower minimum that it reaches with its charge kept, either over less than 0.2 eV or, if that minimum is no hop away, by a way no higher than its lowest hop. The film wasn't annealed about it. No atom comes or goes, and charge 0 is the perfect film. At +2 two O are bonded, as a peroxide. The first starts lay within about 3.5 Å of the chosen O, and were followed wherever they relaxed to. At +1 one hole is trapped, within 4.2 Å of the chosen O, and may lie on other atoms. A single hole counts as trapped if two atoms have at least 0.45 of its spin in r²SCAN, by Hirshfeld's moments. r²SCAN tends to spread a hole, and to distort the film too little about it. It may find none where a hybrid would, and the hybrids' single points may bind one too weakly. That, or a missed form, would make the correlation energy U too low. So a hole was also relaxed in HSE06 directly, with the metals pushed back from one O near the defect, and the spin set there. It began from r²SCAN's lowest minimum, or from the form with no hole, and r²SCAN's starts may include its result. In \"HSE06, relaxed\", levels and comparisons between sites take the lower of the two forms, unless that hole went over 4.2 Å away. Where it's over 0.1 eV the lower, those comparisons leave out the other methods' values that involve this charge, as a film's means always do. They leave out those values in every method where HSE06's hole didn't stay at the defect, and r²SCAN's lies over 0.2 eV above one that spread or went elsewhere. A formation energy has the Fermi level at the same method's conduction edge and has Kumagai and Oba's correction for a charge's images. A level (q/q′) is the Fermi level at which those charges' lowest forms tie. Unless they say otherwise, levels are counted from the same method's conduction edge in the perfect cell, with its atoms at rest, so a positive one is in the band. The valence edge is that cell's highest filled level, and a level under it means that the holes would rather be in the band. Two charges' forms may lie at different places, and what is calculated from both then includes the energy of that move. The edges are from a 2×2×2 mesh through Γ. Electrons that spread over more than a quarter of the atoms are the band's, and give no value. Atoms' charges and spins, lengths and harmonic wavenumbers are r²SCAN's, the last with all but the defect's own atoms held. A free energy adds the ideal gases, those atoms' modes and an O₂'s spin states, less the chosen O's three modes for each O of the film that those atoms include or replace, and no other change in the film's vibrations or edges. To see whether the glass itself had relaxed, each of r²SCAN's forms was undone and relaxed, which can miss a gain. A form one hop away wasn't, and may include one. It's the end of a hop that was recorded, and others may end lower. In, Ga and Zn count as bonded to O, F or N within 2.65, 2.35 and 2.5 Å, and to Cl within 0.35 more. Two anions are bonded within 2.1 Å, or 2.3 with Cl. A metal's count of O leaves out an added O₂. Its bond to O is broken or made if it passes that length by 0.15 Å on both sides. Coordinates are in Å from the middle of the defect's anions, or from the O that has most of a lone hole, as are a form's distances to the chosen site and to other forms. The film's change leaves out any atom that is added or taken out, with its bonds.", "film's_making": "The film is modelled by 8 cubic, periodic and stoichiometric cells of 162 atoms, with no surface and no hydrogen of their own. A learned potential cooled each from a melt, at 30 K/ps from 1,900 to 700 K, at no pressure. Most compositions were cooled more slowly, but those like this one then tend to crystallise. r²SCAN relaxed the cells to zero pressure, though a cube keeps a shear stress of about 1 GPa, and aged them: it put a vacancy (neutral, and +2) or a proton at each O, or a hydride beside each metal atom, relaxed, undid that and relaxed again, and kept any form that was over 0.04 eV lower with no O–O or metal–metal bond. A wider search can still find lower ones. A sputtered or ALD film isn't made so, and its structure may differ.", "known_errors": "At 30 sites of ten such defects in three compositions, r²SCAN's search was repeated with up to twice the starts and other random shakes. Of their 55 forms, 51 kept their energy within 0.05 eV. The other four differed by 0.3 to 0.5 eV (20 to 35% of r²SCAN's mean gap), two each way, so a search can miss a lower form. In cells four times as large, relaxed again in r²SCAN at the lower cutoff and with no new search, 55 formation energies moved by 0.13 eV, and 39 levels by 0.12 (root mean squares; both about 9% of that gap). Those of charged added O, of two holes and of two trapped electrons moved by up to 0.5. One lone hole spread further there. At the same structures, 16 r²SCAN levels differed in VASP by 0.04 eV, and 47 formation energies by 0.08 (root mean squares; 3 and 6% of that gap). From each method's conduction edge, 27 two-electron levels of added O, and of N, F or Cl in an O's place, lay on average 0.60 eV higher in r²SCAN than in the RPA with G₀W₀'s edge, and 0.42 higher in HSE06 (20 and 14% of G₀W₀'s gap). DD-PBE0's and HISS's differed from the RPA's by 2 and 4% of it (root mean squares).", "lab_check": "No energy or level of this defect in an amorphous film was compared with a measurement, so those and their trends with composition are unchecked. We found no sound measured energy of a peroxide of In, Ga or Zn. In crystals, the enthalpies of making Li₂O₂, SrO₂ and BaO₂ from their metals' oxides and O₂ were compared with measured ones, at 298 K and with r²SCAN's harmonic modes. HSE06's were too high by 0.29 eV for each added O (a root mean square; 49% of their size), which misses our bar of 0.2 eV, DD-PBE0's by 49%, HISS's by 41% and r²SCAN's by 27%. HSE06's changes between metals were off by 17% of the measured changes, within our bar of 50%. In crystalline β-Ga₂O₃ a spin resonance is put down to a hole that traps itself on one O, though that is disputed. r²SCAN's search found none there, which is a miss. HSE06's direct relaxation was added after that, and so doesn't count, but traps one, with its level 0.14 eV (3% of the gap) over the valence edge. HSE06's gap of amorphous InGaZnO₄ is 21% under measured ones, and DD-PBE0's and HISS's are 8 to 9% over.", "cell": {"atoms": "In18 Ga18 Zn36 O90", "side_Å": 12.83, "film's_density_g/cm³": 5.67}, "site": "cell 5, site 84, an O that was chosen for having the largest share of its cell's highest filled level in r²SCAN", "that_O_in_the_perfect_film": {"its_metals_(and_how_many_O_each_has)": "Zn at 1.93 Å (4 O), Zn at 1.97 Å (4 O), Zn at 1.98 Å (4 O), Zn at 2.04 Å (4 O)", "Bader_charge_e": -1.28, "electron's_potential_energy_over_the_mean_at_O_eV": 0.28, "atoms_within_3.5_Å_of_it_xyz": "O 0.00 0.00 0.00; Zn -1.73 0.74 0.43; Zn 1.45 1.32 0.20; Zn 0.91 -1.09 1.38; Zn -0.13 -1.25 -1.60; O 2.56 -0.39 0.68; O -2.44 -1.03 1.21; O -0.68 -0.09 -3.01; O 1.68 -1.94 -1.84; O 2.36 1.60 -1.51; O -2.57 1.62 -1.10; O 1.56 2.22 1.90; O 0.32 -3.00 1.43; O -1.85 1.68 2.25; In 3.00 -0.44 -1.49; O -0.97 -3.03 -1.23; Ga -1.65 1.45 -2.68"}, "cell's_gap_eV": {"r²SCAN": 1.43, "HSE06": 2.56, "DD-PBE0": 3.55, "HISS": 3.47, "HSE06, relaxed": 2.6}, "calculated_static_permittivity_in_the_correction": 11.5, "charges": [{"charge": "+2", "starting_structures": "52, of which 5 shared their charge with a band, or had no bond to hold it", "it_is": "a peroxide ion", "bonds": ["O–O at 1.515 Å"], "its_anions": [{"atom": "O", "its_metals_(and_how_many_O_each_has)": "Zn at 2.01 Å (4 O), Zn at 2.05 Å (4 O)", "Bader_charge_e": -0.7}, {"atom": "O", "its_metals_(and_how_many_O_each_has)": "Zn at 2.02 Å (4 O), Zn at 2.10 Å (4 O), Zn at 2.20 Å (4 O)", "Bader_charge_e": -0.71}], "from_the_chosen_site_Å": 1.68, "film's_change": {"furthest_move": "O by 0.96 Å", "move_over_0.5_Å": "2 O and 3 Zn", "bonds_broken": "2 Zn–O", "bonds_made": "3 Zn–O"}, "atoms_within_3.5_Å_xyz": "O -0.61 -0.32 0.33; O 0.61 0.32 -0.33; Zn -0.14 2.18 -0.11; Zn 0.09 -1.47 1.83; Zn 2.29 -0.25 0.78; Zn -2.33 -0.93 -0.61; Zn 1.07 -0.57 -2.29; O 1.75 -2.18 0.82; O 0.41 -2.35 -1.92; O -0.54 2.59 1.73; O -1.18 2.52 -1.70; O -0.47 -0.21 3.30; Zn -1.49 1.33 2.86", "its_own_atoms'_wavenumbers_cm⁻¹": [794, 458, 416, 315, 235, 219], "formation_energy_eV": {"r²SCAN": 3.05, "HSE06": 3.47, "DD-PBE0": 4.35, "HISS": 4.45, "HSE06, relaxed": 3.5}, "of_which_the_images'_correction_in_r²SCAN_eV": 0.44}, {"charge": "+1", "starting_structures": "12, of which 10 spread the hole over many atoms", "atoms_with_at_least_0.1_of_the_hole's_spin": [{"atom": "O", "its_metals_(and_how_many_O_each_has)": "Zn at 1.92 Å (4 O), Zn at 1.96 Å (4 O), Zn at 2.00 Å (4 O)", "Bader_charge_e": -1.04, "spin": 0.41}, {"atom": "O", "its_metals_(and_how_many_O_each_has)": "Zn at 1.94 Å (4 O), Zn at 1.99 Å (4 O), Zn at 2.01 Å (4 O), Zn at 2.06 Å (4 O)", "Bader_charge_e": -1.19, "spin": 0.17, "from_the_first_Å": 2.71}], "from_the_chosen_site_Å": 2.83, "film's_change": {"furthest_move": "Zn by 0.64 Å", "move_over_0.5_Å": "1 Zn", "bonds_broken": "1 Zn–O", "bonds_made": "1 Zn–O"}, "atoms_within_3.5_Å_xyz": "O 0.00 0.00 0.00; Zn -1.43 -0.77 -1.02; Zn 0.97 -1.18 1.23; Zn 0.60 1.83 -0.56; O 2.31 1.02 -1.00; Zn -0.44 1.54 2.35; O -2.78 0.55 -0.41; O 0.60 0.02 2.82; O 0.50 2.78 1.18; O -1.58 -2.66 -0.39; O 2.68 -1.92 0.37; O 1.40 -1.95 -2.32; Zn 3.33 -0.06 0.32; O -0.17 2.69 -2.15; Zn 2.24 -0.18 -2.67", "formation_energy_eV": {"r²SCAN": 1.62, "HSE06": 2.27, "DD-PBE0": 2.74, "HISS": 2.82, "HSE06, relaxed": 2.13}, "of_which_the_images'_correction_in_r²SCAN_eV": 0.1, "the_hole_as_it_relaxed_in_HSE06_directly,_with_that_method's_lengths_and_spins": {"atoms_with_at_least_0.1_of_the_hole's_spin": [{"atom": "O", "its_metals_(and_how_many_O_each_has)": "Zn at 2.00 Å (4 O), Zn at 2.03 Å (4 O), Zn at 2.21 Å (4 O)", "spin": 0.84}], "from_the_chosen_site_Å": 2.79, "from_the_other_charges'_forms_Å": {"+2": 1.1}, "film's_change": {"furthest_move": "Zn by 0.72 Å", "move_over_0.5_Å": "1 Zn", "bonds_broken": "1 Zn–O", "bonds_made": "1 Zn–O"}, "formation_energy_eV": {"HSE06, relaxed": 2.13}, "notes": ["This is from a second start. From the first, which isn't counted, the hole went to an O 6.6 Å away, where it lies 0.09 eV lower."]}}], "between_the_charges'_forms_in_r²SCAN_Å": {"+2 and +1": 1.2}, "levels_from_the_conduction_edge_eV": {"(+2/0)": {"r²SCAN": -1.53, "HSE06": -1.74, "DD-PBE0": -2.17, "HISS": -2.23, "HSE06, relaxed": -1.75}, "(+2/+1)": {"r²SCAN": -1.43, "HSE06": -1.2, "DD-PBE0": -1.6, "HISS": -1.64, "HSE06, relaxed": -1.36}, "(+1/0)": {"r²SCAN": -1.62, "HSE06": -2.27, "DD-PBE0": -2.74, "HISS": -2.82, "HSE06, relaxed": -2.13}}, "those_levels_over_the_valence_edge_eV": {"(+2/0)": {"r²SCAN": -0.1, "HSE06": 0.82, "DD-PBE0": 1.37, "HISS": 1.24, "HSE06, relaxed": 0.85}, "(+2/+1)": {"r²SCAN": 0.0, "HSE06": 1.36, "DD-PBE0": 1.94, "HISS": 1.83, "HSE06, relaxed": 1.23}, "(+1/0)": {"r²SCAN": -0.19, "HSE06": 0.29, "DD-PBE0": 0.8, "HISS": 0.65, "HSE06, relaxed": 0.47}}, "correlation_energy_U,_the_second_electron's_level_less_the_first's_eV": {"r²SCAN": -0.19, "HSE06": -1.08, "DD-PBE0": -1.14, "HISS": -1.18, "HSE06, relaxed": -0.77}, "notes": ["In r²SCAN the level (+2/0) is under the valence edge, so that charge's holes would rather be in the band.", "In r²SCAN the level (+1/0) is under the valence edge, so that charge's holes would rather be in the band."], "note_on_the_runs": "A run of rough relaxations has up to four, with the time of all and the steps of the longest.", "run_times": ["rough r²SCAN relaxations of a search, in our DFT code, 35 runs (162 atoms): 74 to 2,275 s each on 4 vCPUs (AMD EPYC, Intel Xeon).", "relaxations with a learned potential, and not DFT (162 atoms): 6 s on one shared H100.", "r²SCAN relaxation and single point, in our DFT code, 4 runs (162 atoms): 205 to 963 s each on 8 vCPUs (AMD EPYC, Intel Xeon).", "single points in HSE06, DD-PBE0, HISS, with the search for lower states, in our DFT code, 3 runs (162 atoms): 38 to 122 s each on one H100.", "HSE06 relaxation and single point, in our DFT code, 5 runs (162 atoms): 24 to 71 s each on one H100.", "r²SCAN force constants by finite differences, in our DFT code, 2 runs (162 atoms): 302 to 352 s each on 8 vCPUs (AMD EPYC, Intel Xeon).", "rough r²SCAN relaxations of a search, in our DFT code (162 atoms): 54 s on 8 vCPUs (AMD EPYC).", "single points in HSE06, DD-PBE0, HISS, with the search for lower states, in our DFT code (162 atoms): 36 s on one H200.", "HSE06 relaxation and single point, in our DFT code (162 atoms): 22 s on one H200.", "single points in r²SCAN, HSE06, DD-PBE0, HISS, with the search for lower states, in our DFT code (162 atoms): 134 s on one H200.", "single points in HSE06, with the search for lower states, in our DFT code (162 atoms): 33 s on one H200."]}